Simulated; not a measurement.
{"formula": "NaH3", "space_group": "C2/m", "property": "relaxed structure and formation energy", "method": {"name": "r²SCAN+rVV10", "program": "dft", "known_error": "On layered crystals in our tests, it missed measured formation enthalpies by 0.08 eV per atom and volumes by 1.9% on average. Its competing phases and elements may have used any of our builds. Put on one zero, their energies agreed within 0.13 meV per atom in nine of ten, but about one magnetic run in fifty ended in another state."}, "notes": ["The hull is built from a list of measured and predicted phases of these elements, in the same method. Most of those were relaxed by a learned potential and then loosely by DFT, which in a few left the potential's cell as it was.", "The formation energy leaves out zero-point energy, which matters with so much hydrogen.", "A label such as H1 counts that element's sites, in the structure's order.", "The formation energy is relative to bcc Na and H₂ molecules.", "Our list of phases has no other structure of this formula, so none was compared.", "The gap in r²SCAN+rVV10 is typically 20 to 30% too narrow, by our tests."], "structure": {"cell": {"a": 4.526, "b": 4.547, "c": 5.31, "beta": 103.24}, "sites": [["Na", "2a", 0, 0, 0], ["H", "2b", 0, 0.5, 0], ["H", "4i", 0.0825, 0, 0.5335]], "relaxed_in": "r²SCAN+rVV10", "before_relaxation": {"source": "a calculated one from the Alexandria database", "space_group": "P2_1/m", "cell": {"a": 4.399, "b": 4.502, "c": 5.296, "beta": 107.69}, "sites": [["Na", "2e", 0.2328, 0.25, 0.4506], ["H", "2e", 0.1928, 0.25, 0.9328], ["H", "2e", 0.3632, 0.25, 0.0251], ["H", "2e", 0.7633, 0.25, 0.535]]}}, "values": {"formation_energy_eV_per_atom": -0.084, "energy_above_hull_meV_per_atom": 68, "cohesive_energy_eV_per_atom": 2.12, "band_gap_eV": 3.29, "gap_is_direct": false, "least_direct_gap_eV": 4.21, "density_g_per_cm3": 0.81, "volume_Å3_per_atom": 13.3, "magnetic_order": "none", "dimensions_of_bonding": 3, "is_polar": false, "nearest_neighbours_Å": {"H–H": 0.75, "Na–H": 2.26}, "neighbours": {"Na": "8 H (4 at 2.26 to 2.27 and 4 at 2.59 to 2.77 Å)", "H1": "4 Na (2 at 2.26 and 2 at 2.27 Å)", "H2": "1 H at 0.75 Å and 2 Na at 2.59 and 2.77 Å"}, "shortest_distances_of_other_pairs_Å": {"Na–Na": 3.21}, "lowest_mixture_of_other_formulas": [{"formula": "H2", "space_group": "I4/mmm", "share_of_atoms": 0.5, "formation_energy_eV_per_atom": -0.004, "structure_is_from": "the Materials Project"}, {"formula": "NaH", "space_group": "Fm-3m", "share_of_atoms": 0.5, "formation_energy_eV_per_atom": -0.3, "structure_is_from": "the Materials Project"}], "energy_above_that_mixture_meV_per_atom": 68}, "notes_on_the_results": {"notes": ["DFT reaches this structure both by itself and after a learned potential has taken the relaxation's first steps. No distortion of lower symmetry was looked for, except any that an order of spins or orbitals brings, so the crystal may be unstable against one.", "The crystal's relaxation began in space group P2_1/m with 8 atoms in the primitive cell, and ended within 0.03 Å of the higher symmetry of space group C2/m.", "Through its 8 H, Na shares edges with 6 Na, and corners with 4 Na.", "No moments survive from a start with parallel spins.", "The band gap is indirect, from the zone-boundary point k = (0, 1, 0) to the zone-boundary point k = (0.5, 0.5, −0.5). The least direct gap lies at the zone-boundary point k = (0.5, 0.5, −0.5). Here k is in the reciprocal axes of the conventional cell."]}, "run_times": {"relaxation_and_ground_state": ["The learned potential PET-MAD, first guess at the structure, which DFT may not use (8 atoms): 19 s on 4 vCPUs (AMD EPYC).", "r²SCAN+rVV10 single point, 3 runs (spin-polarised): from 7 s (4 atoms, 192 k-points) to 10 s (8 atoms, 80 k-points) on 4 vCPUs (Intel Xeon), summing to 26 s.", "r²SCAN+rVV10 relaxation, 5 runs: from 6 s (4 atoms, 192 k-points, 2 steps) to 19 s (8 atoms, 80 k-points, 11 steps) on 4 vCPUs (Intel Xeon), summing to 54 s.", "r²SCAN+rVV10 relaxation, 2 runs (2 steps): 5 s (4 atoms, 720 k-points) and 6 s (8 atoms, 336 k-points) on 16 vCPUs (Intel Xeon).", "r²SCAN+rVV10 single point with band energies, 3 runs (4 atoms, 192 k-points): from 3 s (bands at 10 k-points) to 7 s (bands at 268 k-points) on 4 vCPUs (Intel Xeon), summing to 16 s.", "Together these used 11 vCPU-minutes."]}}